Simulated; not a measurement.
{"formula": "LuWO4Cl", "space_group": "P-1", "property": "elastic stiffness", "method": {"name": "r²SCAN, from the stresses under strains of about 1% with the atoms relaxed, at 0 K", "program": "dft", "known_error": "In our tests of r²SCAN on semiconductors and insulators without moments, the bulk modulus was typically 6% from the measured one (167 crystals), and the shear modulus 4%, mostly too high (57)."}, "notes": ["The constants are the independent ones, in Voigt's notation, with x along a and y in the plane of a and b.", "The first three moduli are a polycrystal's, as Hill's means of Reuss's and Voigt's bounds, and they give the sound speeds and the Debye temperature. The hydrostatic bulk modulus is a single crystal's, in the limit of zero pressure. The minimum conductivity is Cahill's estimate of what vibrations alone would carry in the same solid fully disordered, at high temperature, and isn't the crystal's.", "An elastically stable crystal can still have unstable vibrations.", "The values leave out spin–orbit coupling.", "The remaining notes are on the crystal's structure and ground state.", "In a wide-gap oxide of Ti, V, Nb, Ta, Mo or W, the gap in r²SCAN is typically 0 to 15% below the measured edge of absorption, by our tests."], "caution": "Some of these results are doubtful; see the notes after them.", "values": {"bulk_modulus_GPa": 73.5, "shear_modulus_GPa": 28.2, "young_modulus_GPa": 74.9, "poisson_ratio": 0.33, "elastically_stable": true, "elastic_constants_GPa": {"C11": 111, "C12": 77.3, "C13": 44.9, "C22": 144, "C23": 51.7, "C33": 103, "C44": 32.8, "C55": 23.6, "C66": 44.4, "C14": -4.3, "C15": -6.7, "C16": 16.6, "C24": -2.6, "C25": 5.2, "C26": -15.4, "C34": -4.0, "C35": 6.2, "C36": 14.0, "C45": 6.8, "C46": 2.6, "C56": -9.0}, "density_g_per_cm3": 6.46, "hydrostatic_bulk_modulus_GPa": 68.7, "bulk_modulus_bounds_GPa": [68.7, 78.4], "shear_modulus_bounds_GPa": [23.9, 32.4], "universal_anisotropy_index": 1.9, "bulk_over_shear_modulus": 2.61, "young_moduli_along_x_y_z_GPa": [53.3, 65.1, 69.5], "linear_compressibilities_along_x_y_z_per_TPa": [6.39, 0.24, 7.93], "longitudinal_sound_speed_km_per_s": 4.15, "transverse_sound_speed_km_per_s": 2.09, "mean_sound_speed_km_per_s": 2.34, "debye_temperature_K": 272, "minimum_lattice_thermal_conductivity_W_per_m_K": 0.71}, "structure": {"cell": {"a": 5.891, "b": 6.51, "c": 6.862, "alpha": 73.56, "beta": 76.96, "gamma": 70.64}, "sites": [["Lu", "2i", 0.2422, 0.2008, 0.3679], ["W", "2i", 0.3814, 0.3561, 0.7644], ["O", "2i", 0.0909, 0.5218, 0.701], ["O", "2i", 0.3594, 0.252, 0.0319], ["O", "2i", 0.4182, 0.4749, 0.3116], ["O", "2i", 0.4746, 0.1294, 0.6313], ["Cl", "2i", -0.0015, 0.0329, 0.7293]], "relaxed_in": "r²SCAN", "starting_structure": "a calculated one from the Materials Project"}, "ground_state": {"method": "r²SCAN", "program": "dft", "energy_above_hull_meV_per_atom": 0, "magnetic_order": "none"}, "notes_on_the_results": {"notes": ["The crystal is so anisotropic that its polycrystal's shear modulus, and what follows from that, is only a rough guide."]}, "run_times": {"this_property": ["r²SCAN relaxation in a fixed cell for the elastic constants, 13 runs (14 atoms, 80 k-points): from 11 s (3 steps) to 30 s (6 steps) on 16 vCPUs (AMD EPYC), summing to 4.2 min."]}}